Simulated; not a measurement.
{"formula": "RbGaHfSe3", "space_group": "P2_1/m", "property": "effective masses", "method": {"name": "r²SCAN+rVV10 without spin–orbit coupling or phonons, as the bare bands' conductivity masses, averaged over each edge's carriers at 300 K", "program": "The DFT code and BoltzTraP2 26.3.1"}, "notes": ["A carrier's mass is the harmonic mean over directions.", "The distance to the next band is the least at one k-point, among the states within 0.1 eV of the edge.", "Values are capped at 50 mₑ. A heavier mass is only rough, and the interpolation's noise can make it far too light.", "Coordinates of k are in the reciprocal axes of the conventional cell."], "caution": "Some of these results are doubtful; see the notes after them.", "structure": {"cell": {"a": 8.214, "b": 3.83, "c": 10.858, "beta": 101.03}, "sites": [["Rb", "2e", 0.2298, 0.25, 0.3122], ["Ga", "2e", 0.1082, 0.25, 0.6058], ["Hf", "2e", 0.6473, 0.25, 0.1415], ["Se", "2e", 0.1259, 0.25, 0.8551], ["Se", "2e", 0.5895, 0.25, 0.8856], ["Se", "2e", 0.6675, 0.25, 0.3836]], "relaxed_in": "r²SCAN+rVV10", "starting_structure": "a calculated one from the Open Quantum Materials Database"}, "values": {"electron_mass_mₑ": 0.59, "electron_masses_by_direction_mₑ": {"along b": 0.25, "along a": 0.98, "normal to the ab plane": "over 50"}, "electron_density_of_states_mass_mₑ": 1.4, "effective_density_of_conduction_states_at_300_K_per_cm3": 4e+19, "conduction_bottom_at": "Γ", "distance_to_the_next_conduction_band_eV": 0.34, "hole_mass_mₑ": 1.2, "hole_masses_by_direction_mₑ": {"at 2° from [101]": 0.63, "along b": 1.1, "at 18° from [10−1]": 16}, "hole_density_of_states_mass_mₑ": 2.2, "effective_density_of_valence_states_at_300_K_per_cm3": 7.9e+19, "valence_top_at": "zone-boundary point k = (0.5, 0, −0.5)", "distance_to_the_next_valence_band_eV": 1.08}, "ground_state": {"method": "r²SCAN+rVV10", "program": "dft", "energy_above_hull_meV_per_atom": 61, "magnetic_order": "none"}, "notes_on_the_results": {"notes": ["Electrons, whose edge lies at Γ: 0.25 mₑ along b, 0.98 along a and 59 normal to the ab plane, with a harmonic mean of 0.59. Their density-of-states mass, with all bands and valleys, is 1.36 mₑ. At the edge's own wavevector, the next band lies 0.37 eV higher. Among the states within 0.1 eV of the edge, that vertical distance falls to about 0.34 eV.", "The gap of these bands, 0.22 eV, is well under HSE06's with spin–orbit coupling, 0.49, so a light band's mass is probably too light.", "The remaining notes are on the crystal's structure and ground state.", "Started from a learned potential's guess instead, DFT relaxes the crystal into another form, with space group P2_1/m and 27.65 Å³ per atom, which is 17 meV per atom lower, and which the energy above the hull doesn't count.", "In r²SCAN+rVV10, a gap as narrow as this crystal's is often half the real one, or less."], "on_the_method": {"known_error": "These bands' gap is far from HSE06's, which our tests don't cover, and a light band's mass can then be off by a factor of two or more."}}, "run_times": {"this_property": ["r²SCAN+rVV10 single point with band energies, 6 runs (12 atoms, 72 k-points): from 7 s (bands at 50 k-points) to 20 s (bands at 320 k-points) on 16 vCPUs (AMD EPYC), summing to 90 s.", "r²SCAN+rVV10 single point with band energies (12 atoms, 72 k-points, bands at 1 k-point): 8 s on 4 vCPUs (AMD EPYC).", "BoltzTraP2, band interpolation and Boltzmann transport (12 atoms, 3 bands, 713 irreducible k-points): 21 s on 4 vCPUs (AMD EPYC).", "Together these used 26 vCPU-minutes."]}}